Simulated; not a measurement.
{"formula": "InSe", "space_group": "R3m", "property": "point defect", "of": {"defect": "Cl on Se's site", "site": ["Se", "3a", 0, 0, 0.2832]}, "method": {"name": "r²SCAN+rVV10 supercell at one k-point, searched from several starting structures in PBEsol, corrected for its size, and set against HSE06's band edges, with the energies of the states that are stable or nearly so from a larger supercell of 128 atoms", "program": "VASP 6.6.1, with our DFT code for the band edges and the permittivity, and pydefect 0.10.1 for the correction", "known_error": "Twenty donors' levels were 0.15 eV from measured ones on average, but the seven deeper than 0.1 eV were 0.4 off and the worst 1.4; formation energies were 0.5 eV off for Schottky and Frenkel pairs, nearly all in halides, and a like calculation of neutral oxygen vacancies was 0.8 eV off; those tests had no larger supercell."}, "notes": ["Cl₂ is taken as no richer than at 1000 K and 1 bar, and all else is at 0 K."], "caution": "The crystal's structure or ground state is in some doubt; see the notes after the results.", "structure": {"cell": {"a": 4.019, "c": 25.252}, "sites": [["In", "3a", 0, 0, 0], ["In", "3a", 0, 0, 0.1103], ["Se", "3a", 0, 0, 0.2832], ["Se", "3a", 0, 0, 0.4938]], "relaxed_in": "r²SCAN+rVV10", "starting_structure": "a calculated one from the Materials Project"}, "values": {"host_band_gap_eV": 1.15, "stable_charges": [1, 0, -1], "transition_levels": [{"charges": "+1/0", "above_valence_band_eV": 1.13, "below_conduction_band_eV": 0.02, "kind": "shallow donor"}, {"charges": "0/-1", "above_valence_band_eV": 1.14, "below_conduction_band_eV": 0.01}], "formation_energy_with_fermi_level_at_valence_band_top_eV": {"+1": 0.08, "0": 1.21, "-1": 2.35}, "formation_energy_with_fermi_level_in_mid_gap_eV": 0.65, "growth_for_these_energies": {"favours_the_defect": "most", "chemical_potentials_from_elements_at_0_K_eV": {"Cl": -2.02, "Se": -1.31}, "in_equilibrium_with": ["elemental In", "solid In₇Cl₉ from the Materials Project"]}}, "ground_state": {"method": "r²SCAN+rVV10", "program": "our DFT code", "energy_above_hull_meV_per_atom": 0, "magnetic_order": "none"}, "notes_on_the_results": {"notes": ["Charges from +1 to −1 were calculated, in a supercell of 48 atoms whose images lie 11.9 Å apart. There, at one mean-value k-point, away from Γ, VASP relaxed 16 defect structures with PBEsol, and then, with r²SCAN+rVV10, the best at each charge that the defect held. A relaxation stops, often at its first step in the second functional, once it is predicted to gain under 4 meV more in the first or 8 meV in the second, and that gain is counted. One that runs out of steps may have up to 50 meV left. The size correction (after Kumagai and Oba) uses a static permittivity of 7.6 to 10.7 by axis. Each of two sites of Se had its own search through the charges. The numbers here are for the site Se1, on which the defect costs least in r²SCAN+rVV10, to within 0.05 eV, at a charge of +1.", "Aligned by the mean electrostatic potential, HSE06's valence-band top lies 0.18 eV below r²SCAN+rVV10's, and its conduction-band bottom 0.18 eV above r²SCAN+rVV10's, whose gap is 0.79 eV with the supercell's settings. Unless it is said below, a deep level stays put while those edges move, so its depth changes by that edge's shift.", "With r²SCAN+rVV10, VASP also relaxed the states that are stable or nearly so in a larger supercell, of 128 atoms whose images lie 16.1 Å apart, and corrected them likewise. That changed their energies by +0.05 eV at +1, +0.03 eV at 0 and +0.06 eV at −1. The results include those changes, while the structures and any other state's energy are the first cell's. Counting from the valence-band top, the first cell alone gave (+1/0) shallow, about 0.019 eV from the conduction-band bottom by a hydrogen-like model; (0/−1) at 1.14 eV.", "The level (+1/0) is shallow: no deeper state of its electron was found by a search that began in PBEsol, and a hydrogen-like model with a calculated band mass of 0.13 free-electron masses binds it by roughly 0.019 eV.", "At a charge of +1, it has 3 In at 2.71 Å, where Se had 3 In at 2.64 Å, and lies 0.4 Å off the site. At a charge of −1, it has 2 In at 2.49 to 3.01 Å, where Se had 3 In at 2.64 Å, and lies 0.9 Å off the site.", "The levels on the other site are only for information, and are from r²SCAN+rVV10's energies in the first supercell, counted from HSE06's valence-band top. On Se2 it costs as much in mid-gap, and has (+1/0) shallow, about 0.019 eV from the conduction-band bottom by a hydrogen-like model.", "The level (0/−1) lies so near the conduction-band bottom that the charge −1 may not be stable. Only the nearest neighbours are listed, so longer bonds may be left out. An element's sites are numbered in the order in which the structure lists them.", "The remaining notes are on the crystal's structure and ground state.", "At its size, the gap in r²SCAN+rVV10 is typically 20 to 40% too narrow, by our tests, and can be under half the real one."]}, "run_times": {"this_property": ["Our DFT code, r²SCAN single point, 2 runs (4 atoms): 4 s (100 k-points) and 9 s (392 k-points) on 4 vCPUs (AMD EPYC).", "Our DFT code, r²SCAN single point with band energies, 3 runs (4 atoms): from 7 s (196 k-points, bands at 4 k-points) to 11 s (242 k-points, bands at 150 k-points) on 4 vCPUs (AMD EPYC), summing to 26 s.", "Our DFT code, HSE06 single point (4 atoms, 196 k-points): 27 s on 16 vCPUs (AMD EPYC).", "Our DFT code, r²SCAN DFPT Γ-point phonons, permittivity and Born charges with their ground state (4 atoms, 242 k-points, further k-points of its own for the field's response): 24 s on 16 vCPUs (AMD EPYC).", "pydefect, finite-size charge corrections, 16 runs: 2 to 3 s each on 4 vCPUs (Intel Xeon), summing to 34 s.", "Its runs, timed or not, include those on the perfect crystal, and any on an element, but not those behind its hull of competing phases."]}}